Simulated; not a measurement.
{"subject": "Diffusion of F as an interstitial, at charge 0, along the Σ3 (111)[1-10] symmetric tilt boundary of Si (diamond)", "series": ["Interstitials diffusing along the Σ3 (111)[1-10] symmetric tilt boundary of Si (diamond), in which the moving element or its charge changes", "Diffusion of F as an interstitial, at charge 0, along grain boundaries of Si (diamond), in which the boundary changes"], "method": "Plane-wave PAW r²SCAN, at a cutoff of 570 eV, with no spin–orbit coupling, zero-point energy, tunnelling or entropy. The periodic cell has 180 sites and one defect, 11.5 Å from its images. Its size is fixed, as are the atoms at its second boundary, 15.7 Å away. The perfect crystal's cell has 216 sites, and meshes that are about as dense. A learned potential proposed the defect's forms and the hops between them, some of several atoms at once, within about 4.5 Å of the boundary. An optimiser of ours then relaxed on r²SCAN's forces the forms that might be lowest, and the forms and saddles of the lowest routes, aiming at 0.03 eV/Å, on 4 k-points and with a Gaussian smearing of 0.01 eV. Hops in which atoms pass from site to site in a ring round the cell were left out. Each relaxed hop was traced from end to end, in steps that move no atom by more than about 0.7 Å, so a short one may have no points but its ends and its top. No frequencies were calculated. Each energy is a single point on 4 k-points, with a search for lower electronic states, extrapolated from a smearing of 0.01 eV. In the hybrids that search is the program's lighter one. The other methods are such single points on r²SCAN's deciding structures, on 4 k-points, scaled to their own volume of Si: HSE06 (510 eV, lengths × 0.999), DD-PBE0 (510 eV, lengths × 1.0024) and PBEsol (510 eV, lengths × 0.9978). Lengths, charges and moments are r²SCAN's. DD-PBE0 is a dielectric-dependent hybrid, whose share of exact exchange, 0.085, is one over r²SCAN's electronic permittivity of the host. Levels are means over the k-points, counted from the perfect crystal's valence edge. One with little share near the defect is the host's. A route is a chain of hops that carries F on without end, at least partly along the named direction, and its migration barrier is its highest point over that defect's lowest form. Each migration barrier counts from the lowest state in its own cell, so where the boundary binds the mover it can have a higher one than the crystal and still carry more.", "known_errors": "In random cases with a gap, a second search, twice as hard and on another potential, changed the easiest direction's value by 0.14 eV on average (10% of the mean value), and by over 0.1 eV in 2 of 12, and the other direction's by 0.05 eV on average (3% of the mean value), and by over 0.1 eV in 1 of 10. In tests, mostly of metals' grain boundaries, a new search in a cell of about twice the area changed the easiest direction's value by 0.15 eV on average (8% of the mean value), and by over 0.1 eV in 7 of 12, and the other direction's by 0.13 eV on average (6% of the mean value), and by over 0.1 eV in 3 of 11. One ordered boundary or interface at 0 K isn't a real one, which is more disordered and has many routes.", "lab_check": "Too few measurements could be compared to pass or fail our migration barriers in semiconductors. The mean error of r²SCAN was 1.39 eV for 5 activation energies of guests in polycrystalline Si, two of them of one guest (51% of their size, with 4 of ours too low). A dopant's measured one includes the cost of forming the defect that carries it, which a migration barrier doesn't. Counted instead from the dopant on its site, as we did only afterwards, As's two values are 30 and 33% too low.", "clean_boundary": {"method": "r²SCAN", "crystal": "diamond", "sigma": 3, "disorientation_deg": 60.0, "energy_J_m2": 0.018, "excess_volume_A": 0.02, "roomiest_hole_radius_A": 2.52, "roomiest_hole_radius_in_the_bulk_A": 2.36, "repeat_in_coincidence_cells": 1, "found_by": "A search of 1,403 trials on interatomic potentials, ranked by the learned PET-MAD, varied the grains' slide, the boundary's number of atoms and its repeat, at the crystal's composition. r²SCAN relaxed the lowest candidates, and this is the lowest of those that ended soundly, or the simplest that ties with it."}, "gap_of_the_perfect_crystal_eV": {"r²SCAN": 0.77, "HSE06": 1.14, "DD-PBE0": 0.99, "PBEsol": 0.47}, "doubts": ["Some of these results are doubtful; see the notes after them."], "in_the_perfect_crystal": [{"defect": "F as an interstitial", "searched": {"PET-MAD": {"starts": 51, "forms": 2, "paths": 10}, "r²SCAN": {"forms": 2, "paths": 2, "further_tops_looked_at": 6}}, "forms": [{"form": "A", "F": {"neighbours_A": {"Si": [1.75, 1.75]}, "next_atom_beyond_those_A": 3.09, "Voronoi_volume_A3": 20.2, "moment_muB": 0.0}, "levels": {"r²SCAN": {"highest_filled": {"eV": 0.97, "share_near_the_defect": 0.04}, "lowest_empty": {"eV": 0.97, "share_near_the_defect": 0.03}, "cell_moment_muB": 0.33}, "HSE06": {"highest_filled": {"eV": 1.26, "share_near_the_defect": 0.16}, "lowest_empty": {"eV": 1.33, "share_near_the_defect": 0.04}, "cell_moment_muB": 0.5}}, "over_the_lowest_form_eV": {"r²SCAN": 0.0}}, {"form": "B", "F": {"neighbours_A": {"Si": [1.92]}, "next_atom_beyond_those_A": 2.47, "Voronoi_volume_A3": 14.6, "Bader_charge_e": -0.9, "moment_muB": 0.0}, "levels": {"r²SCAN": {"highest_filled": {"eV": -0.11, "share_near_the_defect": 0.09}, "lowest_empty": {"eV": 0.99, "share_near_the_defect": 0.03}}}, "over_the_lowest_form_eV": {"r²SCAN": 0.34}}], "main_hops": [{"hop": 1, "between_forms": ["B", "B"], "atoms_that_move_A": [["F", 0.39]], "F_at_the_top": {"neighbours_A": {"Si": [2.11, 2.4, 2.41, 2.41, 2.71, 2.71, 2.71, 2.82, 2.82, 2.82]}, "next_atom_beyond_those_A": 4.47, "Voronoi_volume_A3": 14.7, "Bader_charge_e": -0.87, "moment_muB": 0.0}, "levels": {"r²SCAN": {"highest_filled": {"eV": -0.12, "share_near_the_defect": 0.07}, "lowest_empty": {"eV": 0.99, "share_near_the_defect": 0.03}}}, "top_over_its_two_ends_eV": {"r²SCAN": [0.0, 0.0]}, "top_over_the_lowest_form_eV": {"r²SCAN": 0.34}}, {"hop": 2, "between_forms": ["A", "B"], "atoms_that_move_A": [["F", 2.03]], "F_at_the_top": {"neighbours_A": {"Si": [1.74]}, "next_atom_beyond_those_A": 2.28, "Voronoi_volume_A3": 15.8, "Bader_charge_e": -0.95, "moment_muB": 0.09}, "levels": {"r²SCAN": {"highest_filled": {"eV": -0.01, "share_near_the_defect": 0.43}, "lowest_empty": {"eV": 0.67, "share_near_the_defect": 0.58}, "cell_moment_muB": 1.0}, "HSE06": {"highest_filled": {"eV": 0.04, "share_near_the_defect": 0.47}, "lowest_empty": {"eV": 1.01, "share_near_the_defect": 0.6}, "cell_moment_muB": 1.0}}, "top_over_its_two_ends_eV": {"r²SCAN": [0.77, 0.43]}, "top_over_the_lowest_form_eV": {"r²SCAN": 0.77}}], "lowest_route_in_any_direction": {"hops_in_a_repeat": 3, "repeat_A": 3.85, "highest_hop": 2, "migration_barrier_eV": {"r²SCAN": 0.77, "HSE06": 0.77, "DD-PBE0": 0.72, "PBEsol": 0.81}}}], "at_the_boundary": [{"defect": "F as an interstitial", "searched": {"PET-MAD": {"starts": 81, "forms": 10, "paths": 67}, "r²SCAN": {"forms": 5, "paths": 4}}, "forms": [{"form": "A", "F": {"height_A": 0.01, "neighbours_A": {"Si": [2.5, 2.5, 2.51, 2.51, 2.52, 2.52, 2.97, 2.98, 2.98, 2.99, 2.99, 2.99]}, "next_atom_beyond_those_A": 4.6, "Voronoi_volume_A3": 15.2, "Bader_charge_e": -0.83, "moment_muB": 0.0}, "levels": {"r²SCAN": {"highest_filled": {"eV": -0.13, "share_near_the_defect": 0.16}, "lowest_empty": {"eV": 1.0, "share_near_the_defect": 0.01}}, "HSE06": {"highest_filled": {"eV": -0.12, "share_near_the_defect": 0.17}, "lowest_empty": {"eV": 1.37, "share_near_the_defect": 0.01}}}, "over_the_lowest_form_eV": {"r²SCAN": 0.0}}, {"form": "B", "F": {"height_A": 0.2, "neighbours_A": {"Si": [1.91]}, "next_atom_beyond_those_A": 2.54, "Voronoi_volume_A3": 15.0, "Bader_charge_e": -0.89, "moment_muB": 0.0}, "levels": {"r²SCAN": {"highest_filled": {"eV": -0.11, "share_near_the_defect": 0.2}, "lowest_empty": {"eV": 1.01, "share_near_the_defect": 0.01}, "cell_moment_muB": 0.21}, "HSE06": {"highest_filled": {"eV": -0.09, "share_near_the_defect": 0.21}, "lowest_empty": {"eV": 1.38, "share_near_the_defect": 0.02}, "cell_moment_muB": 0.17}}, "over_the_lowest_form_eV": {"r²SCAN": 0.06}}, {"form": "C", "F": {"height_A": 0.0, "neighbours_A": {"Si": [1.76, 1.76]}, "next_atom_beyond_those_A": 3.08, "Voronoi_volume_A3": 20.4, "moment_muB": 0.0}, "levels": {"r²SCAN": {"highest_filled": {"eV": 0.8, "share_near_the_defect": 0.28}, "lowest_empty": {"eV": 1.03, "share_near_the_defect": 0.04}}}, "over_the_lowest_form_eV": {"r²SCAN": 0.14}}], "main_hops": [{"hop": 1, "between_forms": ["B", "B"], "atoms_that_move_A": [["F", 0.4]], "F_at_the_top": {"height_A": 0.2, "neighbours_A": {"Si": [1.91]}, "next_atom_beyond_those_A": 2.54, "Voronoi_volume_A3": 15.0, "Bader_charge_e": -0.89, "moment_muB": 0.0}, "levels": {"r²SCAN": {"highest_filled": {"eV": -0.11, "share_near_the_defect": 0.21}, "lowest_empty": {"eV": 1.01, "share_near_the_defect": 0.02}, "cell_moment_muB": 0.21}}, "top": "Its higher end, as no barrier was found between the two.", "top_over_its_two_ends_eV": {"r²SCAN": [0.0, 0.0]}, "top_over_the_lowest_form_eV": {"r²SCAN": 0.06}}, {"hop": 2, "between_forms": ["C", "B"], "atoms_that_move_A": [["F", 1.97]], "F_at_the_top": {"height_A": 0.0, "neighbours_A": {"Si": [1.86, 1.87]}, "next_atom_beyond_those_A": 2.89, "Voronoi_volume_A3": 16.1, "Bader_charge_e": -1.0, "moment_muB": 0.09}, "levels": {"r²SCAN": {"highest_filled": {"eV": 0.31, "share_near_the_defect": 0.57}, "lowest_empty": {"eV": 0.83, "share_near_the_defect": 0.42}, "cell_moment_muB": 1.0}, "HSE06": {"highest_filled": {"eV": 0.46, "share_near_the_defect": 0.6}, "lowest_empty": {"eV": 1.21, "share_near_the_defect": 0.41}, "cell_moment_muB": 1.0}}, "top_over_its_two_ends_eV": {"r²SCAN": [0.49, 0.58]}, "top_over_the_lowest_form_eV": {"r²SCAN": 0.63}}], "lowest_route_along_[1-10]": {"hops_in_a_repeat": 3, "repeat_A": {"[1-10]": 1.92, "[11-2]": 3.33}, "highest_hop": 2, "migration_barrier_eV": {"r²SCAN": 0.63, "HSE06": 0.48, "DD-PBE0": 0.6, "PBEsol": 0.77}}, "lowest_route_along_[11-2]": {"hops_in_a_repeat": 3, "repeat_A": {"[1-10]": 1.92, "[11-2]": 3.33}, "highest_hop": 2, "migration_barrier_eV": {"r²SCAN": 0.63, "HSE06": 0.48, "DD-PBE0": 0.6, "PBEsol": 0.77}}}], "result": {"in the perfect crystal": {"migration_barrier_eV": {"r²SCAN": 0.77, "HSE06": 0.77, "DD-PBE0": 0.72, "PBEsol": 0.81}}, "along [1-10]": {"migration_barrier_eV": {"r²SCAN": 0.63, "HSE06": 0.48, "DD-PBE0": 0.6, "PBEsol": 0.77}}, "along [11-2]": {"migration_barrier_eV": {"r²SCAN": 0.63, "HSE06": 0.48, "DD-PBE0": 0.6, "PBEsol": 0.77}}, "segregation_energy_eV_negative_if_bound": {"r²SCAN": -0.27, "HSE06": -0.1, "DD-PBE0": -0.26, "PBEsol": -0.34}, "easiest_top_over_the_lowest_state_in_the_perfect_crystal_eV": {"r²SCAN": 0.36, "HSE06": 0.37, "DD-PBE0": 0.34, "PBEsol": 0.43}, "easiest_direction_less_the_perfect_crystal_eV": {"r²SCAN": -0.14, "HSE06": -0.3, "DD-PBE0": -0.12, "PBEsol": -0.03}, "agreement": "In r²SCAN, HSE06 and DD-PBE0 the migration barrier is lower along the boundary. In PBEsol the difference is within 0.05 eV of zero. They span 0.27 eV, or 90% of the largest.", "with_the_segregation_energy_counted": {"about": "That difference plus the segregation energy is the change in the activation energy of the flux that this defect carries, while it's dilute and in equilibrium with the perfect crystal. A strongly bound one soon fills its sites, and then gains less. Another defect may carry more.", "easiest_direction_less_the_perfect_crystal_eV": {"r²SCAN": -0.41, "HSE06": -0.4, "DD-PBE0": -0.38, "PBEsol": -0.38}, "agreement": "The methods agree on the sign. In r²SCAN, HSE06, DD-PBE0 and PBEsol that flux has a lower activation energy along the boundary. They span 0.03 eV, or 7% of the largest."}, "log10_rates": {"about": "The common logarithm of (kT/h) exp(−E/kT), per second, with that migration barrier as E. The prefactor is assumed, and entropies and correlation are left out, so it may be off by a few powers of ten. It's for a defect that is already there.", "at_400_C": {"easiest direction": {"r²SCAN": 8.4, "HSE06": 9.6, "DD-PBE0": 8.7, "PBEsol": 7.4, "spread": 2.2}, "perfect crystal": {"r²SCAN": 7.4, "HSE06": 7.4, "DD-PBE0": 7.8, "PBEsol": 7.1, "spread": 0.7}}, "at_1000_C": {"easiest direction": {"r²SCAN": 10.9, "HSE06": 11.5, "DD-PBE0": 11.0, "PBEsol": 10.4, "spread": 1.1}, "perfect crystal": {"r²SCAN": 10.4, "HSE06": 10.4, "DD-PBE0": 10.6, "PBEsol": 10.2, "spread": 0.4}}}}, "structures": {"of": "F as an interstitial, at the boundary, relaxed in r²SCAN", "cell_A": [[11.549, 0.0, 0.0], [5.7745, 10.0017, 0.0], [0.0, 0.0, 31.4711]], "boundary_at_z_A": 15.74, "symbols": "Si Si Si Si Si Si Si Si Si Si Si Si Si Si Si Si Si Si Si Si Si Si Si Si Si Si Si Si Si Si Si Si Si Si Si Si Si Si Si Si Si Si Si Si Si Si Si Si Si Si Si Si Si Si Si Si Si Si Si Si Si Si Si Si Si Si Si Si Si Si Si Si Si Si Si Si Si Si Si Si Si Si Si Si Si Si Si Si Si Si Si Si Si Si Si Si Si Si Si Si Si Si Si Si Si Si Si Si Si Si Si Si Si Si Si Si Si Si Si Si Si Si Si Si Si Si Si Si Si Si Si Si Si Si Si Si Si Si Si Si Si Si Si Si Si Si Si Si Si Si Si Si Si Si Si Si Si Si Si Si Si Si Si Si Si Si Si Si Si Si Si Si Si Si Si Si Si Si Si Si F", "lowest_form_A": [[3.85, 1.11, 1.19], [1.92, 0.0, 1.98], [1.92, 0.0, 29.49], [3.85, 1.11, 30.28], [5.77, 4.44, 1.19], [3.85, 3.33, 1.98], [3.85, 3.33, 29.49], [5.77, 4.44, 30.28], [7.7, 7.78, 1.19], [5.77, 6.67, 1.98], [5.77, 6.67, 29.49], [7.7, 7.78, 30.28], [7.7, 1.11, 1.19], [5.77, 0.0, 1.98], [5.77, 0.0, 29.49], [7.7, 1.11, 30.28], [9.62, 4.44, 1.19], [7.7, 3.33, 1.98], [7.7, 3.33, 29.49], [9.62, 4.44, 30.28], [11.55, 7.78, 1.19], [9.62, 6.67, 1.98], [9.62, 6.67, 29.49], [11.55, 7.78, 30.28], [11.55, 1.11, 1.19], [9.62, 0.0, 1.98], [9.62, 0.0, 29.49], [11.55, 1.11, 30.28], [13.47, 4.44, 1.19], [11.55, 3.33, 1.98], [11.55, 3.33, 29.49], [13.47, 4.44, 30.28], [15.4, 7.78, 1.19], [13.47, 6.67, 1.98], [13.47, 6.67, 29.49], [15.4, 7.78, 30.28], [1.92, -0.0, 4.33], [1.92, 2.22, 5.12], [1.93, 2.22, 7.47], [3.85, 1.11, 8.26], [3.85, 1.11, 10.61], [1.93, 0.0, 11.41], [1.93, 0.0, 13.76], [1.93, 2.23, 14.55], [1.92, 2.23, 16.92], [1.93, 0.0, 17.71], [1.92, 0.0, 20.06], [3.85, 1.11, 20.86], [3.85, 1.11, 23.21], [1.92, 2.23, 24.0], [1.92, 2.22, 26.35], [1.92, 0.0, 27.14], [3.85, 3.33, 4.33], [3.85, 5.56, 5.12], [3.85, 5.56, 7.48], [5.78, 4.44, 8.26], [5.78, 4.45, 10.62], [3.84, 3.33, 11.4], [3.85, 3.34, 13.75], [3.85, 5.56, 14.55], [3.86, 5.56, 16.91], [3.85, 3.34, 17.72], [3.84, 3.34, 20.07], [5.77, 4.45, 20.84], [5.77, 4.45, 23.2], [3.85, 5.56, 24.0], [3.85, 5.56, 26.35], [3.85, 3.34, 27.14], [5.78, 6.67, 4.33], [5.78, 8.89, 5.12], [5.78, 8.89, 7.47], [7.7, 7.78, 8.26], [7.7, 7.78, 10.61], [5.78, 6.68, 11.4], [5.78, 6.68, 13.75], [5.77, 8.89, 14.55], [5.77, 8.9, 16.92], [5.78, 6.68, 17.72], [5.77, 6.68, 20.07], [7.7, 7.78, 20.86], [7.7, 7.78, 23.21], [5.77, 8.9, 24.0], [5.77, 8.89, 26.35], [5.77, 6.67, 27.14], [5.78, 0.0, 4.33], [5.78, 2.22, 5.12], [5.78, 2.22, 7.48], [7.7, 1.11, 8.26], [7.7, 1.11, 10.61], [5.78, -0.01, 11.4], [5.78, 0.01, 13.75], [5.78, 2.23, 14.55], [5.77, 2.24, 16.91], [5.78, 0.02, 17.72], [5.77, -0.0, 20.07], [7.7, 1.11, 20.86], [7.7, 1.11, 23.21], [5.77, 2.23, 24.0], [5.77, 2.22, 26.35], [5.77, 0.0, 27.14], [7.7, 3.33, 4.33], [7.7, 5.56, 5.12], [7.7, 5.56, 7.48], [9.63, 4.44, 8.26], [9.63, 4.45, 10.61], [7.71, 3.33, 11.4], [7.7, 3.34, 13.75], [7.69, 5.56, 14.55], [7.69, 5.56, 16.91], [7.71, 3.34, 17.72], [7.7, 3.34, 20.07], [9.62, 4.45, 20.86], [9.62, 4.45, 23.21], [7.7, 5.56, 24.0], [7.7, 5.56, 26.35], [7.7, 3.34, 27.14], [9.62, 6.67, 4.33], [9.62, 8.89, 5.11], [9.62, 8.89, 7.47], [11.55, 7.78, 8.25], [11.55, 7.78, 10.6], [9.63, 6.67, 11.4], [9.62, 6.67, 13.75], [9.63, 8.89, 14.55], [9.63, 8.89, 16.92], [9.62, 6.67, 17.72], [9.63, 6.68, 20.07], [11.55, 7.78, 20.87], [11.55, 7.78, 23.22], [9.62, 8.9, 24.0], [9.62, 8.89, 26.36], [9.62, 6.67, 27.14], [9.63, -0.0, 4.33], [9.62, 2.22, 5.12], [9.63, 2.22, 7.47], [11.55, 1.11, 8.26], [11.55, 1.11, 10.62], [9.62, 0.0, 11.41], [9.62, 0.0, 13.76], [9.62, 2.23, 14.55], [9.62, 2.23, 16.92], [9.62, 0.0, 17.71], [9.62, 0.0, 20.06], [11.55, 1.12, 20.85], [11.55, 1.12, 23.21], [9.62, 2.23, 24.0], [9.62, 2.22, 26.35], [9.62, 0.0, 27.14], [11.55, 3.33, 4.33], [11.55, 5.55, 5.11], [11.55, 5.56, 7.47], [13.47, 4.44, 8.26], [13.48, 4.45, 10.61], [11.55, 3.34, 11.41], [11.55, 3.34, 13.76], [11.55, 5.57, 14.55], [11.55, 5.57, 16.92], [11.55, 3.34, 17.71], [11.55, 3.34, 20.06], [13.47, 4.45, 20.86], [13.47, 4.45, 23.21], [11.55, 5.56, 24.0], [11.55, 5.56, 26.36], [11.55, 3.34, 27.14], [13.48, 6.67, 4.33], [13.48, 8.89, 5.11], [13.48, 8.89, 7.47], [15.4, 7.78, 8.26], [15.4, 7.78, 10.61], [13.47, 6.67, 11.4], [13.48, 6.67, 13.75], [13.46, 8.89, 14.55], [13.46, 8.89, 16.92], [13.49, 6.67, 17.72], [13.46, 6.68, 20.07], [15.39, 7.78, 20.86], [15.39, 7.78, 23.21], [13.47, 8.89, 24.0], [13.47, 8.89, 26.36], [13.47, 6.67, 27.14], [5.78, 4.45, 15.74]], "top_of_the_easiest_route_A": [[3.85, 1.11, 1.19], [1.92, 0.0, 1.98], [1.92, 0.0, 29.49], [3.85, 1.11, 30.28], [5.77, 4.44, 1.19], [3.85, 3.33, 1.98], [3.85, 3.33, 29.49], [5.77, 4.44, 30.28], [7.7, 7.78, 1.19], [5.77, 6.67, 1.98], [5.77, 6.67, 29.49], [7.7, 7.78, 30.28], [7.7, 1.11, 1.19], [5.77, 0.0, 1.98], [5.77, 0.0, 29.49], [7.7, 1.11, 30.28], [9.62, 4.44, 1.19], [7.7, 3.33, 1.98], [7.7, 3.33, 29.49], [9.62, 4.44, 30.28], [11.55, 7.78, 1.19], [9.62, 6.67, 1.98], [9.62, 6.67, 29.49], [11.55, 7.78, 30.28], [11.55, 1.11, 1.19], [9.62, 0.0, 1.98], [9.62, 0.0, 29.49], [11.55, 1.11, 30.28], [13.47, 4.44, 1.19], [11.55, 3.33, 1.98], [11.55, 3.33, 29.49], [13.47, 4.44, 30.28], [15.4, 7.78, 1.19], [13.47, 6.67, 1.98], [13.47, 6.67, 29.49], [15.4, 7.78, 30.28], [1.92, -0.0, 4.33], [1.92, 2.22, 5.11], [1.92, 2.22, 7.47], [3.85, 1.1, 8.25], [3.86, 1.1, 10.6], [1.92, 0.0, 11.39], [1.92, -0.01, 13.76], [1.92, 2.28, 14.25], [1.92, 2.28, 17.22], [1.92, -0.01, 17.71], [1.92, 0.0, 20.08], [3.86, 1.1, 20.87], [3.85, 1.11, 23.22], [1.92, 2.22, 24.0], [1.92, 2.22, 26.36], [1.92, -0.0, 27.14], [3.85, 3.33, 4.33], [3.85, 5.56, 5.11], [3.85, 5.56, 7.46], [5.79, 4.45, 8.23], [5.8, 4.46, 10.57], [3.88, 3.34, 11.32], [3.92, 3.34, 13.65], [3.87, 5.53, 14.54], [3.87, 5.53, 16.93], [3.92, 3.34, 17.82], [3.88, 3.34, 20.16], [5.8, 4.46, 20.9], [5.79, 4.45, 23.24], [3.85, 5.56, 24.01], [3.85, 5.56, 26.36], [3.85, 3.33, 27.14], [5.77, 6.67, 4.32], [5.77, 8.89, 5.11], [5.77, 8.89, 7.46], [7.7, 7.78, 8.24], [7.7, 7.78, 10.6], [5.78, 6.67, 11.4], [5.78, 6.67, 13.75], [5.77, 8.89, 14.55], [5.77, 8.89, 16.92], [5.78, 6.67, 17.72], [5.78, 6.67, 20.08], [7.7, 7.78, 20.87], [7.7, 7.78, 23.23], [5.77, 8.89, 24.01], [5.77, 8.89, 26.36], [5.77, 6.67, 27.15], [5.78, -0.0, 4.33], [5.78, 2.22, 5.11], [5.78, 2.22, 7.47], [7.7, 1.11, 8.26], [7.7, 1.11, 10.61], [5.78, -0.0, 11.4], [5.78, -0.01, 13.76], [5.78, 2.21, 14.54], [5.78, 2.21, 16.93], [5.78, -0.01, 17.72], [5.78, -0.0, 20.07], [7.7, 1.11, 20.86], [7.7, 1.11, 23.22], [5.78, 2.22, 24.0], [5.78, 2.22, 26.36], [5.78, 0.0, 27.14], [7.7, 3.33, 4.33], [7.7, 5.56, 5.09], [7.7, 5.57, 7.44], [9.61, 4.45, 8.23], [9.6, 4.46, 10.57], [7.7, 3.33, 11.39], [7.7, 3.33, 13.76], [7.7, 5.56, 14.55], [7.7, 5.56, 16.92], [7.7, 3.33, 17.72], [7.7, 3.34, 20.08], [9.6, 4.46, 20.9], [9.61, 4.45, 23.24], [7.7, 5.57, 24.03], [7.7, 5.56, 26.38], [7.7, 3.33, 27.14], [9.63, 6.67, 4.32], [9.62, 8.89, 5.11], [9.63, 8.89, 7.46], [11.55, 7.78, 8.26], [11.55, 7.77, 10.62], [9.62, 6.67, 11.4], [9.62, 6.67, 13.75], [9.63, 8.89, 14.55], [9.63, 8.89, 16.92], [9.62, 6.67, 17.72], [9.62, 6.67, 20.08], [11.55, 7.78, 20.86], [11.55, 7.78, 23.21], [9.63, 8.89, 24.01], [9.62, 8.89, 26.36], [9.63, 6.67, 27.15], [9.62, 0.0, 4.33], [9.62, 2.22, 5.11], [9.62, 2.22, 7.47], [11.55, 1.1, 8.25], [11.54, 1.1, 10.6], [9.62, -0.0, 11.4], [9.62, -0.01, 13.76], [9.62, 2.21, 14.54], [9.62, 2.21, 16.93], [9.62, -0.01, 17.72], [9.62, -0.0, 20.07], [11.54, 1.1, 20.87], [11.55, 1.11, 23.22], [9.62, 2.22, 24.0], [9.62, 2.22, 26.36], [9.62, 0.0, 27.14], [11.55, 3.33, 4.33], [11.55, 5.56, 5.11], [11.55, 5.56, 7.46], [13.47, 4.45, 8.24], [13.47, 4.44, 10.6], [11.52, 3.34, 11.32], [11.48, 3.34, 13.65], [11.53, 5.53, 14.54], [11.53, 5.53, 16.93], [11.48, 3.34, 17.82], [11.52, 3.34, 20.15], [13.47, 4.44, 20.88], [13.47, 4.45, 23.23], [11.55, 5.56, 24.01], [11.55, 5.56, 26.36], [11.55, 3.33, 27.14], [13.47, 6.67, 4.33], [13.47, 8.89, 5.12], [13.47, 8.89, 7.47], [15.4, 7.78, 8.26], [15.4, 7.77, 10.62], [13.47, 6.66, 11.4], [13.47, 6.64, 13.77], [13.47, 8.87, 14.55], [13.47, 8.87, 16.92], [13.47, 6.64, 17.71], [13.47, 6.66, 20.07], [15.4, 7.78, 20.86], [15.4, 7.78, 23.22], [13.47, 8.89, 24.0], [13.47, 8.89, 26.36], [13.47, 6.67, 27.14], [1.92, 3.41, 15.74]]}, "notes_on_the_results": {"doubts": ["For F as an interstitial, at the boundary: in r²SCAN, HSE06, DD-PBE0 and PBEsol, its lowest form has an electron or hole that is spread over the host, so the defect's own charge there isn't the cell's, and its energy depends on the cell's size.", "For F as an interstitial, at the boundary: in DD-PBE0, the program doubts its electronic state at its lowest form.", "For F as an interstitial, in the perfect crystal: in r²SCAN, HSE06, DD-PBE0 and PBEsol, its lowest form has a filled level above the crystal's conduction edge, so the defect's own charge there may not be the cell's.", "For F as an interstitial, in the perfect crystal: in DD-PBE0, the program doubts its electronic state at its lowest form."]}, "run_times": ["search for forms and paths on the learned potential PET-MAD (181 atoms): 886 s on 16 vCPUs (AMD EPYC).", "r²SCAN relaxations of forms, paths and saddles in the DFT code, 7 runs (181 atoms): 20 to 117 s each on one H100.", "search for forms and paths on the learned potential PET-MAD, 12 runs (181 to 217 atoms): 1 to 1,509 s each on 8 vCPUs (AMD EPYC, AMD EPYC 9755, Intel Xeon).", "force constants on the learned potential PET-MAD, from which DFT's optimiser starts, 3 runs (181 atoms): 53 to 107 s each on 8 vCPUs (AMD EPYC, AMD EPYC 9755).", "r²SCAN single point, with a search for lower electronic states, in the DFT code, 4 runs (181 atoms): 28 to 42 s each on one H100.", "HSE06 stresses of the perfect crystal, for its lattice, in the DFT code (2 atoms): 7 s on 16 vCPUs (AMD EPYC).", "HSE06 single point, with a search for lower electronic states, in the DFT code, 5 runs (181 to 217 atoms): 39 to 77 s each on one H100.", "r²SCAN electronic permittivity of the perfect crystal (2 atoms): 3 s on 16 vCPUs (AMD EPYC).", "DD-PBE0 stresses of the perfect crystal, for its lattice, in the DFT code (2 atoms): 12 s on 16 vCPUs (AMD EPYC).", "DD-PBE0 single point, with a search for lower electronic states, in the DFT code, 5 runs (181 to 217 atoms): 43 to 63 s each on one H100.", "PBEsol stresses of the perfect crystal, for its lattice, in the DFT code (2 atoms): 3 s on 16 vCPUs (AMD EPYC).", "PBEsol single point, with a search for lower electronic states, in the DFT code, 4 runs (181 to 216 atoms): 14 to 27 s each on one H100.", "r²SCAN single point, with a search for lower electronic states, in the DFT code, 5 runs (180 to 217 atoms): 542 to 2,534 s each on 16 vCPUs (AMD EPYC 9755, Intel Xeon 6975P-C, Intel Xeon Platinum 8259CL).", "HSE06 single point, with a search for lower electronic states, in the DFT code (180 atoms): 1,817 s on 32 vCPUs (AMD EPYC 9755).", "DD-PBE0 single point, with a search for lower electronic states, in the DFT code (180 atoms): 2,074 s on 32 vCPUs (AMD EPYC 9755).", "PBEsol single point, with a search for lower electronic states, in the DFT code, 3 runs (180 to 217 atoms): 326 to 655 s each on 16 vCPUs (AMD EPYC 9755, Intel Xeon 6975P-C).", "r²SCAN band edges of the perfect crystal (2 atoms): 3 s on 16 vCPUs (AMD EPYC).", "HSE06 band edges of the perfect crystal (2 atoms): 4 s on 16 vCPUs (AMD EPYC).", "DD-PBE0 band edges of the perfect crystal (2 atoms): 6 s on 16 vCPUs (AMD EPYC).", "PBEsol band edges of the perfect crystal (2 atoms): 3 s on 16 vCPUs (AMD EPYC).", "r²SCAN relaxations of forms, paths and saddles in the DFT code, 5 runs (217 atoms): 297 to 2,431 s each on 16 vCPUs (AMD EPYC 9755, Intel Xeon 6975P-C, Intel Xeon Platinum 8488C).", "r²SCAN relaxations of forms, paths and saddles in the DFT code, in which at least one calculation stopped for want of memory, 3 runs: 773 to 3,488 s each on 16 vCPUs (AMD EPYC 9755, Intel Xeon Platinum 8375C, Intel Xeon Platinum 8488C).", "r²SCAN relaxations of forms, paths and saddles in the DFT code, 3 runs (217 atoms): 402 to 1,936 s each on 32 vCPUs (AMD EPYC 9755).", "r²SCAN single point, with a search for lower electronic states, in the DFT code, in which at least one calculation stopped for want of memory: 536 s on 16 vCPUs (Intel Xeon 6975P-C).", "r²SCAN single point, with a search for lower electronic states, in the DFT code (216 atoms): 373 s on 32 vCPUs (Intel Xeon 6975P-C).", "HSE06 single point, with a search for lower electronic states, in the DFT code (216 atoms): 42 s on one H200.", "DD-PBE0 single point, with a search for lower electronic states, in the DFT code (216 atoms): 54 s on one H200."]}